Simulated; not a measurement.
{"formula": "HfNI", "space_group": "R-3m", "property": "phonon spectrum", "method": {"name": "harmonic phonons by finite displacements in r²SCAN+rVV10", "program": "The DFT code for the forces and phonopy 4.13 for the interpolation, with our own scripts for the force constants and sums", "known_error": "In our tests of r²SCAN on insulators without moments, the highest optical frequency at Γ, without any longitudinal shift, was typically 1.3% from the measured one (91 crystals) and the entropy at 298 K 1.2% (62), with nine in ten within about 6 and 4%, but one soft polar mode was 30% too low."}, "notes": ["The force constants are from frozen waves at 4 distinct wavevectors, on a superlattice that is at least 7 Å across.", "The LO–TO splitting is from Born charges and ε∞ found by perturbation theory with r²SCAN.", "The optical frequencies at Γ are without the shift of the longitudinal modes.", "The sums over the modes are given whether or not the crystal survives to each temperature, and leave out anharmonicity and thermal expansion.", "An instability between the calculated wavevectors could be missed, as could a weak one to a uniform strain.", "The Debye temperature is that of a Debye spectrum with the same mean frequency, and can lie far from the usual one, which rests on the sound waves.", "The dispersion's lines are in the reciprocal axes of the conventional cell, and run from Γ up to the wave that doubles the primitive cell. A point with * is interpolated, which is least sure for the lowest branches, and can make a real mode imaginary. At ζ = 0 the longitudinal modes have their shift for that direction. On a superlattice under 10 Å across, a low mode with * can be off by half or more, as one was in our test of HfVGe.", "Wavevectors q are in the reciprocal axes of the conventional cell.", "The values leave out spin–orbit coupling.", "The remaining notes are on the crystal's structure and ground state.", "A real form can lie above another if it is made at high pressure or temperature. DFT can also misrank two forms, as r²SCAN puts rutile above anatase, and hcp Co above bcc.", "The gap in r²SCAN+rVV10 is typically 20 to 30% too narrow, by our tests.", "With spin–orbit coupling a gap in r²SCAN+rVV10 is usually too narrow, so it needn't be nearer the real one than the gap without."], "caution": "Some of these results are doubtful; see the notes after them.", "values": {"has_imaginary_modes": false, "highest_frequency_cm-1": 673, "optical_frequencies_at_gamma_cm-1": [64, 64, 88, 88, 112, 124, 124, 149, 213, 463, 463, 554, 554, 602, 616], "highest_longitudinal_frequency_at_gamma_cm-1": 664, "frequencies_at_zone_boundary_cm-1": {"q = (0, 0, 3/2)": [11, 11, 26, 62, 62, 89, 89, 106, 124, 124, 160, 213, 464, 464, 553, 553, 602, 664], "q = (0, 1/2, 1)": [92, 96, 98, 101, 104, 118, 131, 143, 145, 147, 196, 213, 367, 468, 483, 560, 636, 672], "q = (1/2, 0, 1/2)": [93, 94, 100, 100, 102, 120, 131, 143, 145, 147, 197, 212, 367, 470, 484, 560, 636, 671]}, "dispersion_cm-1": {"(ζ, 0, 0)": {"ζ = 0": [0, 0, 0, 64, 64, 88, 97, 112, 124, 124, 149, 213, 463, 554, 554, 584, 602, 616], "ζ = 3/8*": [84, 90, 91, 99, 101, 115, 134, 140, 141, 147, 188, 205, 383, 478, 492, 559, 636, 672], "ζ = 3/4*": [61, 63, 80, 90, 97, 112, 112, 131, 135, 140, 178, 193, 418, 499, 516, 557, 635, 668], "ζ = 9/8*": [31, 35, 57, 68, 84, 91, 97, 114, 127, 133, 160, 203, 451, 519, 542, 554, 630, 642], "ζ = 3/2": [92, 96, 98, 101, 104, 118, 131, 143, 145, 147, 196, 213, 367, 468, 483, 560, 636, 672]}, "(ζ, ζ, 0)": {"ζ = 0": [0, 0, 0, 64, 64, 88, 97, 112, 124, 124, 149, 213, 463, 554, 554, 584, 602, 616], "ζ = 1/6*": [69, 78, 89, 95, 105, 111, 118, 131, 135, 150, 183, 189, 421, 489, 494, 565, 643, 660], "ζ = 1/4*": [94, 99, 103, 108, 115, 126, 129, 136, 139, 168, 191, 193, 415, 456, 462, 584, 635, 647], "ζ = 1/3*": [98, 100, 113, 113, 125, 126, 132, 132, 154, 178, 188, 189, 439, 439, 440, 616, 621, 621], "ζ = 1/2": [92, 96, 98, 101, 104, 118, 131, 143, 145, 147, 196, 213, 367, 468, 483, 560, 636, 672]}, "(0, 0, ζ)": {"ζ = 0": [0, 0, 0, 64, 64, 88, 88, 112, 124, 124, 158, 213, 463, 463, 554, 554, 602, 664], "ζ = 3/8*": [4, 4, 10, 64, 64, 88, 88, 111, 124, 124, 158, 213, 463, 463, 554, 554, 602, 664], "ζ = 3/4*": [8, 8, 18, 63, 63, 89, 89, 109, 124, 124, 159, 213, 463, 463, 553, 553, 602, 664], "ζ = 9/8*": [11, 11, 24, 63, 63, 89, 89, 107, 124, 124, 160, 213, 464, 464, 553, 553, 602, 664], "ζ = 3/2": [11, 11, 26, 62, 62, 89, 89, 106, 124, 124, 160, 213, 464, 464, 553, 553, 602, 664]}}, "density_of_states": {"bin_width_cm-1": 40, "percent_of_modes": [1, 5, 28, 20, 10, 2, 0, 0, 0, 2, 3, 6, 5, 3, 4, 6, 6]}, "mean_frequency_cm-1": 263, "mean_frequency_by_element_cm-1": {"Hf": 150, "N": 531, "I": 108}, "debye_temperature_of_the_mean_frequency_K": 504, "widest_gap_cm-1": 154, "branch_groups": [{"branches": 12, "range_cm-1": [0, 213], "kinetic_energy_percent": {"I": 50, "Hf": 49}}, {"branches": 6, "range_cm-1": [367, 673], "kinetic_energy_percent": {"N": 98}}], "zero_point_energy_meV_per_atom": 48.9, "vibrational_free_energy_meV_per_atom": {"50 K": 48, "100 K": 45, "200 K": 28, "298 K": 3, "600 K": -115, "1000 K": -328}, "vibrational_entropy_J_per_K_mol_atoms": {"50 K": 3.2, "100 K": 10.2, "200 K": 21.1, "298 K": 28.9, "600 K": 44.7, "1000 K": 57.0}, "isochoric_heat_capacity_J_per_K_mol_atoms": {"50 K": 6.8, "100 K": 13.0, "200 K": 18.3, "298 K": 21.0, "600 K": 23.7, "1000 K": 24.5}, "isochoric_specific_heat_at_298_K_J_per_g_K": 0.197, "mean_on_site_force_constant_N_per_m": {"Hf": 288, "N": 243, "I": 93}, "rms_displacement_along_one_axis_at_298_K_Å": {"Hf": 0.066, "N": 0.075, "I": 0.085}, "rms_displacement_along_one_axis_at_0_K_Å": {"Hf": 0.028, "N": 0.051, "I": 0.037}, "rms_displacement_by_axis_at_298_K_Å": {"Hf": {"c": 0.073, "perpendicular to c": 0.063}, "N": {"c": 0.078, "perpendicular to c": 0.074}, "I": {"c": 0.089, "perpendicular to c": 0.083}}}, "structure": {"cell": {"a": 3.688, "c": 31.475}, "sites": [["Hf", "6c", 0, 0, 0.2068], ["N", "6c", 0, 0, 0.1392], ["I", "6c", 0, 0, 0.3901]], "relaxed_in": "r²SCAN+rVV10", "starting_structure": "a calculated one from the Materials Project"}, "ground_state": {"method": "r²SCAN+rVV10", "program": "dft", "energy_above_hull_meV_per_atom": 40, "magnetic_order": "none"}, "notes_on_the_results": {"notes": ["The zone's boundary is listed only where a wave doubles the cell. The softest mode there has 57% of its kinetic energy on Hf and 38% on I, and moves the atoms mostly perpendicular to c.", "The displacements are rough, since they rest on long waves that slide layers, chains or molecules past one another.", "The remaining notes are on the crystal's structure and ground state.", "The crystal lies 40 meV per atom above another structure of this formula, one built by analogy with a form of ZrNI, in space group Pmmn."]}, "run_times": {"this_property": ["r²SCAN+rVV10 single point (6 atoms, 392 k-points): 15 s on 4 vCPUs (AMD EPYC).", "r²SCAN+rVV10 single point, 22 runs: from 8 s (6 atoms, 392 k-points) to 29 s (12 atoms, 196 k-points) on 16 vCPUs (AMD EPYC), summing to 7.4 min.", "r²SCAN DFPT permittivity and Born charges with their ground state (6 atoms, 128 k-points, further k-points of its own for the field's response): 54 s on 4 vCPUs (AMD EPYC).", "phonopy, phonon spectrum and thermal properties from given force constants (6 atoms): 3 s on 4 vCPUs (Intel Xeon).", "phonopy, phonon density of states from given force constants (6 atoms): 2 s on 4 vCPUs (Intel Xeon).", "phonopy, phonon dispersion from given force constants (6 atoms): 2 s on 4 vCPUs (Intel Xeon).", "Together these used 2.1 vCPU-hours."]}}